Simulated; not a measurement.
{"formula": "ScCo2B2C", "space_group": "I4/mmm", "property": "magnetic moments under pressure", "method": {"name": "r²SCAN, from cells of slightly less and more volume with the shape and atoms relaxed, at 0 K", "program": "dft", "known_error": "In our tests of r²SCAN on three strongly magnetic metals, the net moment's fall with pressure was within 12% of the measured one in two of them, but three times too small in YFe₂, and in 29 crystals whose d ln m/d ln V was 1 or more, another meta-GGA found no magnetic order in half, and typically differed by a factor of two in the rest."}, "notes": ["The remaining notes are on the crystal's structure and ground state.", "r²SCAN puts the magnetic metals Cr, Fe and Co too low in energy beside many of their compounds, so one that has been made can seem unstable, most of all where that element is among its competing phases.", "r²SCAN can give a metal moments that are too large, or that the real one lacks, and can choose the wrong order."], "structure": {"cell": {"a": 3.335, "c": 10.738}, "sites": [["Sc", "2a", 0, 0, 0], ["Co", "4d", 0, 0.5, 0.25], ["B", "4e", 0, 0, 0.3612], ["C", "2b", 0, 0, 0.5]], "relaxed_in": "r²SCAN", "starting_structure": "a calculated one from the Alexandria database"}, "values": {"log_moment_slope_with_log_volume": 2.72, "hydrostatic_bulk_modulus_GPa": 212}, "ground_state": {"method": "r²SCAN", "program": "dft", "energy_above_hull_meV_per_atom": 52, "magnetic_order": "antiferromagnetic"}, "notes_on_the_results": {"notes": ["With 2% less and more volume (steps of 0.02 in ln V), and the shape and atoms relaxed, in the same magnetic order, the pressure changes by +4.44 and −4.03 GPa, which is a bulk modulus of 212 GPa. Each 1% of volume changes a by 0.35% and c by 0.31%.", "The integral of the spin density's size, which is 0.38 μB per atom, changes by −5.05% when squeezed and by +5.84% when stretched, so d ln m/d ln V is 2.72."]}, "run_times": {"this_property": ["r²SCAN relaxation in a fixed cell, 7 runs (12 atoms, 726 k-points, spin-polarised): from 12 s to 23 s (both of those: 3 steps) on 16 vCPUs (AMD EPYC), summing to 2.1 min."]}}